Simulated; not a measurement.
{"title": "Cl* + H* → HCl(g), at neighbouring atoms of two dimers in one row (Si–Cl and Si–H) on otherwise H-covered Si(001)-2×1, with one Sb atom just under the site", "sort": "recombinative desorption", "process": "epitaxy on Si from the vapour, or its doping, pretreatment or contamination", "equation": "Cl* + H* → HCl(g)", "surface": "H-covered Si(001)-2×1, with one Sb atom just under the site: rows of dimers, eight to a cell. Each dangling bond bears H, except at the reacting site. The site is neighbouring atoms of two dimers in one row (Si and Si), of which the first bears Cl and the second H. In the equation, * marks a group on the surface.", "series": [{"series": "recombinative desorption, as a guest atom changes (reaction: Cl* + H* → HCl(g); crystal: Si; face: (001)-2×1; cover of the other sites: H; at neighbouring atoms of two dimers in one row (Si–Cl and Si–H))", "what_changes": "a guest atom", "here": "with one Sb atom just under the site"}, {"series": "recombinative desorption, as the reaction changes (crystal: Si; face: (001)-2×1; cover of the other sites: H; site: neighbouring atoms of two dimers in one row; a guest atom: with one Sb atom just under the site)", "what_changes": "the reaction", "here": "Cl* + H* → HCl(g), at neighbouring atoms of two dimers in one row (Si–Cl and Si–H)"}, {"series": "recombinative desorption, as the site changes (reaction: Cl* + H* → HCl(g); crystal: Si; face: (001)-2×1; cover of the other sites: H; a guest atom: with one Sb atom just under the site)", "what_changes": "the site", "here": "at neighbouring atoms of two dimers in one row (Si–Cl and Si–H)"}, {"series": "recombinative desorption, as the cover of the other sites changes (reaction: Cl* + H* → HCl(g); crystal: Si; face: (001)-2×1; a guest atom: with one Sb atom just under the site; at neighbouring atoms of two dimers in one row (Si–Cl and Si–H))", "what_changes": "the cover of the other sites", "here": "H"}], "method": {"slab": "The slab has 7 atomic layers, and was built at the bulk's r²SCAN+rVV10 lattice constants. Its lowest two layers are held, as is the underside's ending of H. The top's reconstruction and cover were chosen, and weren't tested against others. For this record DFT relaxed all but the 64 held atoms of the slab's 160 (Si₁₁₁SbH₄₇Cl), in a periodic cell of 15.37 by 15.37 Å at 90° (2.36 nm²) that is 25 Å high.", "dft": "Plane-wave PAW DFT in our DFT code, with a cutoff of 510 eV (around which the plane waves fade out), the single k-point (0.25, 0.25), Gaussian smearing of 0.02 eV and a dipole correction. Each gas is one molecule in a box, at the same cutoff. Structures were converged on r²SCAN+rVV10's own forces, to 0.03 eV/Å unless a doubt says otherwise, by our optimiser, in which a learned potential only chooses the next point. Each energy is then a single point with a search for lower electronic states, magnetic ones included. The values in HSE06-D3(BJ), rev-vdW-DF2 and RPBE are such single points on r²SCAN+rVV10's structures, and not those methods' own minima or saddles. RPBE has no dispersion term, so can put a state that dispersion binds, as it does a large adsorbed molecule, far too high.", "search": "Paths were searched with the potential PET-MAD (PET-MAD-S 1.6, learned from r²SCAN without spin), with D3(BJ) added. From 1 choice of reacting atoms it relaxed 95 poses with the bonds half made, tried to climb from 1 of them to saddles, and drove the bonds from 10 other starts, and found 9 paths, repeats included. One of the lowest paths was then tried in DFT. Each saddle has a negative curvature in DFT, and was followed down on both sides. A lower path, or another reaction altogether, may exist.", "zero_point_terms": "They are harmonic, from the vibrations of 11 atoms at and around the reacting bonds, with all the others held. Each is for r²SCAN+rVV10's own states, and needn't suit a method whose value is between others.", "warnings": "The optimiser's points go through the program's interface for dynamics, which can warn of a trajectory's energy whenever the search jumps to an unrelated structure. A real change of electronic state at a given structure shows against its single point, and is then listed as a doubt."}, "known_errors": ["This sort of step missed our check against measurements. Against 6 measured barriers to the desorption of H₂ from Si, Ge and diamond, and of HCl and HBr from Ge, with zero-point terms added and the lowest of our mechanisms for each, r²SCAN+rVV10 was off by 0.33 eV on average (15% of their mean size), and too high in 4. On the same structures the error was 0.34 eV (15%) in HSE06-D3(BJ), 0.43 eV (19%) in rev-vdW-DF2, 0.49 eV (21%) in RPBE. Of 8 differences over 0.3 eV between those cases, r²SCAN+rVV10 had the right sign in 8, and was off by 0.63 eV (39%) on average. Most of the references rest on desorption peaks with an assumed prefactor, and are uncertain by about 15%. The largest misses, on diamond, are each for one mechanism. ", "In 94 random steps of this kind, a second search with two to four times the tries found a path more than 0.1 eV lower, or one with no barrier, in 6, where barriers averaged 1.0 eV. Six slower ones hadn't ended, and neither search can find a mechanism that wasn't among its routes.", "On our structures, mostly of non-metals, VASP's single points repeated 133 of r²SCAN+rVV10's barriers to 0.008 eV on average (1% of their mean size), and 159 reaction energies to 0.012 eV (1%). A finer k-mesh moved such values by under 0.01 eV on average (under 1%), and by 0.17 eV at most.", "Energies are electronic ones, extrapolated to no smearing, with no zero-point, thermal or entropy terms and no spin–orbit coupling. They hold for this slab and coverage, and the slab's size wasn't varied for this case."], "doubts": ["Some of these results are doubtful; see the notes after them."], "reacting_bonds": {"site_and_mechanism": "the two groups join and leave", "bonds_to_form": ["Cl160–H159"], "bonds_to_break": ["Si15–H159"], "bonds_free_to_break_or_stay": ["Si11–Cl160"]}, "outcome": "One saddle was found on the path. The path's largest rise is from the surface before the step to the products apart.", "values": [{"quantity": "barrier", "definition": "The energy of the saddle less that of the surface before the step.", "eV": {"r²SCAN+rVV10": 1.97, "HSE06-D3(BJ)": 1.88, "rev-vdW-DF2": 1.83, "RPBE": 1.88}, "agreement": "The slab's 3 methods with dispersion span 0.14 eV, or 7% of r²SCAN+rVV10's value.", "zero_point_term_to_add_eV": {"r²SCAN+rVV10": -0.12}}, {"quantity": "reverse barrier", "definition": "The energy of the saddle less that of the path's end.", "eV": {"r²SCAN+rVV10": 0.0, "HSE06-D3(BJ)": 0.06, "rev-vdW-DF2": 0.01, "RPBE": 0.04}, "agreement": "The slab's 3 methods with dispersion span 0.06 eV.", "zero_point_term_to_add_eV": {"r²SCAN+rVV10": -0.04}}, {"quantity": "largest rise", "definition": "Each method's own largest rise from one state to a later one, between the reactants and the products, among the states that it calculated. In r²SCAN+rVV10 it's from the surface before the step to the products apart.", "eV": {"r²SCAN+rVV10": 2.09, "HSE06-D3(BJ)": 1.94, "rev-vdW-DF2": 1.96, "RPBE": 1.88}, "agreement": "The slab's 3 methods with dispersion span 0.15 eV, or 7% of r²SCAN+rVV10's value.", "zero_point_term_to_add_eV": {"r²SCAN+rVV10": -0.07}}, {"quantity": "reaction energy", "definition": "The energy of the products apart less that of the surface before the step. It's negative where the step releases energy. The surface after is the lowest of 3 relaxed forms.", "eV": {"r²SCAN+rVV10": 2.09, "HSE06-D3(BJ)": 1.94, "rev-vdW-DF2": 1.96, "RPBE": 1.6}, "agreement": "The slab's 3 methods with dispersion agree on the sign, and span 0.15 eV, or 7% of r²SCAN+rVV10's value. RPBE, without dispersion, has the same sign as r²SCAN+rVV10.", "zero_point_term_to_add_eV": {"r²SCAN+rVV10": -0.07}}, {"quantity": "reaction energy before anything leaves", "definition": "The energy of the path's end less that of the surface before the step.", "eV": {"r²SCAN+rVV10": 1.97, "HSE06-D3(BJ)": 1.82, "rev-vdW-DF2": 1.83, "RPBE": 1.84}, "agreement": "The slab's 3 methods with dispersion agree on the sign, and span 0.15 eV, or 8% of r²SCAN+rVV10's value. RPBE, without dispersion, has the same sign as r²SCAN+rVV10.", "zero_point_term_to_add_eV": {"r²SCAN+rVV10": -0.07}}, {"quantity": "desorption energy of what leaves", "definition": "The energy of the products apart less that of the path's end. It includes the surface's relaxation afterwards, and no barrier to it was searched for.", "eV": {"r²SCAN+rVV10": 0.12, "HSE06-D3(BJ)": 0.12, "rev-vdW-DF2": 0.13, "RPBE": -0.24}, "agreement": "The slab's 3 methods with dispersion agree on the sign, and span 0.01 eV, or 8% of r²SCAN+rVV10's value. RPBE, without dispersion, has the opposite sign to r²SCAN+rVV10.", "zero_point_term_to_add_eV": {"r²SCAN+rVV10": 0.0}}], "rate_constants": {"about": "log₁₀ of rates in s⁻¹ over one saddle at one site, by harmonic transition-state theory. Each takes its method's energies, and r²SCAN+rVV10's quantum vibrations of the atoms that the zero-point terms cover, with those under 50 cm⁻¹ raised to that. The spread is that of the methods with dispersion. It isn't the whole error, since tunnelling, other paths, anharmonic motion and the other atoms' entropy are left out. None is given where a barrier is too low for the theory, or from a molecule that the method binds by under 3kT. They haven't been checked against measurements, and aren't rates of growth or etching.", "tables": [{"of": "From the surface before the step over the saddle. The products lie above this saddle, so the whole step can be far slower.", "rates": [{"celsius": 400, "log10_per_second": {"r²SCAN+rVV10": -0.7, "HSE06-D3(BJ)": 0.0, "rev-vdW-DF2": 0.4, "RPBE": 0.0}, "spread_in_decades": 1.1}, {"celsius": 600, "log10_per_second": {"r²SCAN+rVV10": 2.6, "HSE06-D3(BJ)": 3.1, "rev-vdW-DF2": 3.4, "RPBE": 3.1}, "spread_in_decades": 0.8}, {"celsius": 800, "log10_per_second": {"r²SCAN+rVV10": 4.6, "HSE06-D3(BJ)": 5.1, "rev-vdW-DF2": 5.3, "RPBE": 5.1}, "spread_in_decades": 0.7}, {"celsius": 1000, "log10_per_second": {"r²SCAN+rVV10": 6.1, "HSE06-D3(BJ)": 6.4, "rev-vdW-DF2": 6.6, "RPBE": 6.4}, "spread_in_decades": 0.5}]}]}, "notes": ["HSE06-D3(BJ)'s values are less sure, since the program warned of the saddle (dispersion reference change)."], "states": {"about": "All of these are r²SCAN+rVV10's, unless a key names another method. An atom's number is its place in the cell, and a bonded neighbour is any atom within about 1.3 times the sum of the covalent radii, which at a saddle can be a mere contact. Energies count from the surface before the step, with any arriving gas far away. An imaginary wavenumber is from DFT's curvature along a direction that the optimiser's model gave, so its size is a lower limit. Stiff vibrations are the harmonic ones above 1300 cm⁻¹, of the atoms around the reacting bonds alone. Bader's charges are left out where their basins were doubtful, and on a slab with covalent bonds between like atoms, where their signs can mislead. Löwdin's are on another scale, and are too positive by the electrons that their orbitals miss, as their mean shows. Atoms' moments are Hirshfeld's. A slab's gap and edges are those of the whole thin slab at its k-points, surface states and underside included, so they aren't the material's own. Those points omit Γ, so they can overstate even the slab's gap, and serve only to compare states. Where a molecule has no bound empty level, its LUMO is a state of its box. The dipole is the whole cell's, and is positive where its positive end is on top.", "in_order": [{"state": "the surface before the step", "is": "a minimum", "energy_eV": 0.0, "lengths_Å": {"Cl160–H159": 3.6, "Si15–H159": 1.49, "Si11–Cl160": 2.08}, "stiff_vibrations_per_cm": [2158, 2164, 2168], "bonded_neighbours_Å": {"Si11": "Cl160 2.08, Si27 2.32, Si12 2.37, Sb23 2.61", "Si15": "H159 1.49, Si27 2.33, Si31 2.34, Si16 2.40", "H159": "Si15 1.49", "Cl160": "Si11 2.08"}, "loewdin_charges_e": {"Si11": 0.34, "Si15": 0.16, "H159": -0.04, "Cl160": -0.23, "mean of all atoms": 0.04}, "moments_muB": {"cell": 1.0}, "gap_eV": {"r²SCAN+rVV10": 0.26, "HSE06-D3(BJ)": 0.41}, "band_edges_from_the_vacuum_eV": {"r²SCAN+rVV10": {"highest_filled": -3.81, "lowest_empty": -3.56}, "HSE06-D3(BJ)": {"highest_filled": -3.78, "lowest_empty": -3.37}}, "dipole_e_Å": 0.11}, {"state": "the path's start", "is": "a minimum", "energy_eV": 0.0, "lengths_Å": {"Cl160–H159": 3.61, "Si15–H159": 1.49, "Si11–Cl160": 2.08}}, {"state": "the saddle", "is": "a saddle", "energy_eV": 1.97, "lengths_Å": {"Cl160–H159": 1.51, "Si15–H159": 1.86, "Si11–Cl160": 3.41}, "angles_deg": {"Si15–H159–Cl160": 158, "Si11–Cl160–H159": 74}, "imaginary_wavenumber_per_cm": 131, "stiff_vibrations_per_cm": [2150, 2164], "bonded_neighbours_Å": {"Si11": "Si27 2.34, Si12 2.41, Sb23 2.58", "Si15": "H159 1.86, Si27 2.36, Si31 2.36, Si16 2.43", "H159": "Cl160 1.51, Si15 1.86", "Cl160": "H159 1.51"}, "loewdin_charges_e": {"Si11": 0.07, "Si15": -0.11, "H159": 0.14, "Cl160": -0.36, "mean of all atoms": 0.04}, "moments_muB": {"cell": 1.0, "Si11": 0.56}, "gap_eV": {"r²SCAN+rVV10": 0.9, "HSE06-D3(BJ)": 1.22}, "dipole_e_Å": -0.23}, {"state": "the path's end", "is": "a minimum", "energy_eV": 1.97, "lengths_Å": {"Cl160–H159": 1.41, "Si15–H159": 2.02, "Si11–Cl160": 3.56}, "stiff_vibrations_per_cm": [1351, 2147, 2164], "bonded_neighbours_Å": {"Si11": "Si27 2.35, Si12 2.41, Sb23 2.57", "Si15": "Si27 2.36, Si31 2.36, Si16 2.43", "H159": "Cl160 1.41", "Cl160": "H159 1.41"}, "loewdin_charges_e": {"Si11": 0.06, "Si15": -0.16, "H159": 0.17, "Cl160": -0.3, "mean of all atoms": 0.04}, "moments_muB": {"cell": 1.0, "Si11": 0.56}, "gap_eV": {"r²SCAN+rVV10": 0.8, "HSE06-D3(BJ)": 1.11}, "dipole_e_Å": -0.19}, {"state": "the surface after the step", "is": "a minimum", "stiff_vibrations_per_cm": [2140, 2159], "bonded_neighbours_Å": {"Si11": "Si27 2.40, Si12 2.46, Sb23 2.62", "Si15": "Si31 2.33, Si27 2.34, Si16 2.40"}, "loewdin_charges_e": {"Si11": -0.18, "Si15": 0.03, "mean of all atoms": 0.04}, "moments_muB": {"cell": 1.0, "Si15": 0.59}, "gap_eV": {"r²SCAN+rVV10": 1.1, "HSE06-D3(BJ)": 1.43}, "band_edges_from_the_vacuum_eV": {"r²SCAN+rVV10": {"highest_filled": -4.97, "lowest_empty": -3.87}, "HSE06-D3(BJ)": {"highest_filled": -5.15, "lowest_empty": -3.72}}, "dipole_e_Å": 0.04}, {"state": "the leaving gas", "is": "a molecule of HCl", "lengths_Å": {"Cl160–H159": 1.28}, "stiff_vibrations_per_cm": [2970], "bonded_neighbours_Å": {"H159": "Cl160 1.28", "Cl160": "H159 1.28"}, "loewdin_charges_e": {"H159": 0.28, "Cl160": -0.19, "mean of all atoms": 0.05}, "homo_lumo_gap_eV": {"r²SCAN+rVV10": 7.77, "HSE06-D3(BJ)": 8.29}}]}, "structures": {"about": "Positions in Å of the reacting groups and the atoms that hold them, with the vacuum along +z. The slab is periodic in its plane, so two bonded atoms may be printed a cell apart. The minima and saddles are r²SCAN+rVV10's.", "the path's start": "Si11 8.60 7.95 15.13; Si12 10.95 7.74 15.03; Si15 8.44 11.56 14.99; Si16 10.84 11.54 14.99; Sb23 7.65 5.76 14.06; Si27 7.83 9.67 13.77; Si31 7.81 13.45 13.77; H159 7.89 11.54 16.38; Cl160 7.87 8.00 17.08", "the saddle": "Si11 8.48 7.95 15.12; Si12 10.88 7.73 15.00; Si15 8.32 11.55 15.19; Si16 10.74 11.54 15.02; Sb23 7.74 5.82 13.89; Si27 7.83 9.74 13.75; Si31 7.81 13.39 13.80; H159 7.17 10.72 16.40; Cl160 6.16 9.71 16.90", "the path's end": "Si11 8.49 7.94 15.12; Si12 10.88 7.72 15.00; Si15 8.31 11.56 15.22; Si16 10.73 11.54 15.02; Sb23 7.74 5.81 13.88; Si27 7.82 9.75 13.78; Si31 7.82 13.38 13.80; H159 7.04 10.65 16.51; Cl160 6.10 9.75 17.04"}, "notes_on_the_results": {"doubts": ["The program warned of the electronic state or energy of the surface after the step (unconfirmed state)."]}, "run_times": ["relaxations with the learned potential PET-MAD and D3(BJ) (160 atoms): 45 s on 8 vCPUs (AMD EPYC).", "search for the step's paths with the learned potential PET-MAD and D3(BJ) (160 atoms): 1,746 s on 16 vCPUs (Intel Xeon).", "r²SCAN+rVV10 relaxation in our DFT code, with the learned potential PET-MAD choosing the steps, 6 runs (158 to 160 atoms): 183 to 681 s each on 16 vCPUs (AMD EPYC, Intel Xeon).", "r²SCAN+rVV10 single point in our DFT code, with a search for lower electronic states, 8 runs (158 to 160 atoms): 217 to 661 s each on 16 vCPUs (AMD EPYC, Intel Xeon).", "r²SCAN+rVV10 search for saddles and their ends in our DFT code, with the learned potential PET-MAD choosing the steps (160 atoms): 1,332 s on 16 vCPUs (AMD EPYC).", "r²SCAN+rVV10 relaxation of a molecule in our DFT code, with the learned potential PET-MAD choosing the steps (2 atoms): 26 s on 8 vCPUs (AMD EPYC).", "r²SCAN+rVV10 single point of a molecule in our DFT code, with a search for lower electronic states (2 atoms): 27 s on 8 vCPUs (AMD EPYC).", "rev-vdW-DF2 single point of a molecule in our DFT code, with a search for lower electronic states (2 atoms): 10 s on 8 vCPUs (AMD EPYC).", "RPBE single point of a molecule in our DFT code, with a search for lower electronic states (2 atoms): 5 s on 8 vCPUs (AMD EPYC).", "HSE06-D3(BJ) single point of a molecule in our DFT code, with a search for lower electronic states (2 atoms): 10 s on 8 vCPUs (AMD EPYC).", "rev-vdW-DF2 single point in our DFT code, with a search for lower electronic states (160 atoms): 275 s on 16 vCPUs (AMD EPYC).", "RPBE single point in our DFT code, with a search for lower electronic states (160 atoms): 266 s on 16 vCPUs (AMD EPYC).", "HSE06-D3(BJ) single point in our DFT code, with a search for lower electronic states (160 atoms): 30 s on one H200.", "rev-vdW-DF2 single points on 3 structures in our DFT code, with a search for lower electronic states (160 atoms): 390 s on 16 vCPUs (AMD EPYC).", "RPBE single points on 3 structures in our DFT code, with a search for lower electronic states (160 atoms): 236 s on 16 vCPUs (AMD EPYC).", "HSE06-D3(BJ) single points on 3 structures in our DFT code, with a search for lower electronic states (160 atoms): 60 s on one H200.", "r²SCAN+rVV10 force constants by finite differences in our DFT code, 4 runs (158 to 160 atoms): 1,986 to 2,889 s each on 16 vCPUs (AMD EPYC, Intel Xeon).", "r²SCAN+rVV10 force constants by finite differences in our DFT code (2 atoms): 20 s on 8 vCPUs (AMD EPYC)."]}